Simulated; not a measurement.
{"formula": "PtAu2", "space_group": "I4/mmm", "property": "Mössbauer parameters", "of": {"nucleus": "197Au"}, "method": {"name": "r²SCAN", "program": "dft", "known_error": "Those of linear gold(I) were 11 to 38% too small, and those of square-planar gold(III) up to 1.9 mm/s off, most of all where the measured one is near zero."}, "notes": ["Spin–orbit coupling is left out, which can move the gradients at and beside Pt and Au. In our tests it moved some heavy elements' by next to nothing, and Bi's in Bi₂Se₃ by over half."], "caution": "The crystal's structure or ground state is in some doubt; see the notes after the results.", "values": {"sites": {"Au": {"isomer_shift_mm_per_s": null, "quadrupole_splitting_mm_per_s": -0.16, "Vzz_1e21_V_per_m2": -1.47, "asymmetry": 0, "Vzz_axis": "along c"}}}, "structure": {"cell": {"a": 2.862, "c": 12.228}, "sites": [["Pt", "2a", 0, 0, 0], ["Au", "4e", 0, 0, 0.3361]], "relaxed_in": "r²SCAN", "starting_structure": "a calculated one from the Alexandria database"}, "ground_state": {"method": "r²SCAN", "program": "dft", "energy_above_hull_meV_per_atom": 31, "magnetic_order": "none"}, "notes_on_the_results": {"notes": ["The parameters are for atoms at rest. Velocities are for the γ ray of 77.3 keV. The splitting has the sign of eQVzz, for the ground level's tabulated quadrupole moment Q of +547 mb (Stone, IAEA, INDC(NDS)-0833, 2021).", "At Au the isomer shift comes out as −0.84 mm/s.", "By Löwdin's projections in the DFT code, Au's d orbitals hold 9.73 electrons, and dxy + dx²−y² − (dxz + dyz)/2 − dz² is 0.00, with z along the axis of Vzz. These counts move charge from anions to cations, so they compare only between sites with like neighbours, and to about 0.03 electron. A positive imbalance makes Vzz more positive, but uneven p orbitals, which aren't counted, often outweigh it.", "The isomer shift is against a source in Pt, from the density at the nucleus by a straight line that is fitted to the measured shifts of 12 sites. It misses those by nearly a fifth of their range, so the shift isn't given as a value.", "The remaining notes are on the crystal's structure and ground state.", "Another structure of this formula, one from Alexandria in space group P-3m1, lies 18 meV per atom below the crystal."]}, "run_times": {"this_property": ["r²SCAN single point with electric field gradients (3 atoms, 19,773 k-points): 47 s on 4 vCPUs (Intel Xeon).", "r²SCAN single point with electric field gradients on a coarser k-mesh as a check (3 atoms, 8,000 k-points): 23 s on 4 vCPUs (Intel Xeon).", "r²SCAN single point (3 atoms, 4,096 k-points): 22 s on 4 vCPUs (Intel Xeon).", "Together these used 6.1 vCPU-minutes."]}}